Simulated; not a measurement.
{"formula": "LiErS2", "space_group": "R-3m", "property": "lattice thermal conductivity", "of": {"temperature_K": 300}, "method": {"name": "the phonons' Boltzmann equation with three-phonon, four-phonon and isotope scattering, and wave-like tunnelling between branches, on forces from r²SCAN", "program": "Our DFT code, phono3py 4.13 and FourPhonon 1.3, with our own scripts for the force constants", "known_error": "In our tests near 300 K, some in PBEsol, crystals that were too anharmonic for this method or had imaginary modes came out at 0.3 to 4 times the measured value."}, "notes": ["The crystal is taken as perfectly ordered, and any mixing of its elements on one kind of site, as in a solid solution, would usually lower the conductivity, and greatly if their masses differ widely.", "Wavevectors q are in the reciprocal axes of the conventional cell.", "Our tests of these vibrations against measurement had no crystal with a partly filled 4f shell in the core.", "The remaining notes are on the crystal's structure and ground state.", "Er is calculated as trivalent, with its 4f electrons held in the core, so their moment and levels are left out. Its PAW file is pslibrary's, regenerated with an added f projector that was set by agreement with VASP.", "The gap in r²SCAN is usually too narrow, but the 4f levels that are left out, above all Pr's and Tb's, can really lie inside a wide gap, and make the real one narrower still."], "caution": "Some of these results are doubtful; see the notes after them.", "values": {"conductivity_W_per_m_K": null}, "structure": {"cell": {"a": 3.865, "c": 18.463}, "sites": [["Li", "3a", 0, 0, 0], ["Er", "3b", 0, 0, 0.5], ["S", "6c", 0, 0, 0.2493]], "relaxed_in": "r²SCAN", "starting_structure": "a calculated one from the Materials Project"}, "ground_state": {"method": "r²SCAN", "program": "our DFT code", "energy_above_hull_meV_per_atom": 0, "magnetic_order_without_4f_moments": "none"}, "notes_on_the_results": {"notes": ["The conductivity isn't settled, since at 300 K the calculated widths of its phonons are on average 9.8% of their frequencies, and we trust this perturbation theory only up to 8%. Without four-phonon scattering, whose calculated rates are unsure once they are so high, the mean width would be 3.4%. The fitted force constants give no imaginary phonon.", "The solution itself came to 2.32 W/(m K), as a mean over directions. That and the figures below may be far off, and count as no values. In our tests, crystals that were too anharmonic mostly came out at 0.4 to 0.9 times their measured conductivities, but CuI at 4 times. The force constants were fitted to the forces in 108 randomly displaced supercells, with Born charges found by perturbation theory in our DFT code with r²SCAN.", "By direction, the solution came to 2.89 W/(m K) in the plane of a and b, and 1.20 along c.", "The heat capacity is 1.92 MJ/(m³ K). In displacements as large as classical thermal motion's, the cubic forces are 20% of the harmonic ones. The strongest bonds set that figure, which says little of a loosely held atom. Over all the modes, most of which carry little heat, the phonons' widths are on average 9.8% of their frequencies, and would be 3.4% without four-phonon scattering. Four-phonon collisions make 19% of the scattering of those that carry the heat.", "Half of the heat is carried by phonons below 68 cm⁻¹, and nine tenths below 127, in a spectrum that reaches 364. Half is carried by free paths of over 13 nm, in modes that hold 2.0% of the heat capacity. Half is carried by phonons that are faster than 2.3 km/s, and half by those that live longer than 4.9 ps. These medians follow whichever modes still carry the heat, so more scattering can raise them. Those figures are of the mean over directions. In the worst one, half of the heat is carried by modes that hold 0.18% of the heat capacity, and the carriers' velocities have a median component that way of 1.9 km/s, and their lifetimes a median of 9.4 ps. In the best, those are 1.4%, 1.9 km/s and 4.7 ps.", "By frequency, in steps of 25 cm⁻¹ from zero, the shares of the heat are 13, 21, 25, 22, 9, 1, 0, 1, 1 and 2%, with 5% above 250. By branch, counted from the lowest at each wavevector, the first 6 carry 10, 42, 39, 0, 1 and 0%, and the other 6 together 8%.", "These are the 8 modes with the largest shares of the heat on this mesh of 3,249 wavevectors, each with its number of equivalent wavevectors, its frequency, speed and lifetime, and their joint share: branch 3 at q = (1/19, 0, 0), ×6, 26 cm⁻¹, 5.0 km/s, 30 ps, 5.5%; branch 2 at q = (1/19, 0, 0), ×6, 16 cm⁻¹, 3.0 km/s, 42 ps, 2.8%; branch 2 at q = (1/19, 0, 1/3), ×6, 22 cm⁻¹, 2.6 km/s, 53 ps, 2.7%; branch 3 at q = (0, 0, 1/3), ×2, 24 cm⁻¹, 3.9 km/s, 53 ps, 2.6%; branch 2 at q = (0, 1/19, 1/3), ×6, 22 cm⁻¹, 2.8 km/s, 30 ps, 1.7%; branch 1 at q = (1/19, 0, 1/3), ×6, 22 cm⁻¹, 2.7 km/s, 29 ps, 1.5%; branch 2 at q = (1/19, 1/19, 2/3), ×12, 40 cm⁻¹, 2.4 km/s, 25 ps, 1.4%; branch 3 at q = (2/19, 1/19, 0), ×12, 66 cm⁻¹, 4.2 km/s, 7.8 ps, 1.4%. The modes nearest Γ also stand for the longer waves that the mesh misses, so their shares, and those of the lowest frequencies, depend on the mesh. The four-phonon rates are sampled at random, so the lifetime and share of a mode that is scattered mostly that way can be far off.", "It would be 28% higher without four-phonon scattering, 1% higher with one isotope of each element, and 1% lower by relaxation times, which treat every collision as resisting the flow. Tunnelling between modes gives 7% of it, or 0.16 W/(m K), which is left out of the shares of the heat above. Our own correction for the longest sound waves, which phono3py's mesh samples poorly, gives 8% of the conductivity. In grains of 100 nm, whose walls scatter every phonon, it is 1.88 W/(m K), or 81% as much. That includes 0.16 W/(m K) of tunnelling, which was calculated again with the walls' scattering added to the modes' widths. Of the heat in those grains, tunnelling aside, half is carried below 74 cm⁻¹ and nine tenths below 206, and the lowest three branches carry 89%. With tunnelling, the conductivity within such a grain is 2.39 W/(m K) along a, 2.39 along b and 0.86 along c. Tunnelling isn't calculated again for the mean values without four-phonon scattering and with one isotope of each element, but is held at 0.16 W/(m K).", "By the fitted force constants, the lowest optical mode at Γ is 144 cm⁻¹, moving the atoms mostly perpendicular to c, with 78% of its kinetic energy on Li and 13% on Er; and the lowest mode of the waves that double the cell, at q = (0, 0, 3/2), is 37 cm⁻¹, moving the atoms mostly perpendicular to c, with 78% of its kinetic energy on Er and 22% on S. Under 40 cm⁻¹ the fit can be off by tens of cm⁻¹, and can hide a weak instability. A mode can be low because its atoms are heavy, so these shares needn't show which atom is held most loosely.", "At 300 K its phonons are strongly damped. Heat then also shifts their frequencies, which is left out, and can change the value by a third or more. The 4f levels of Er, which scatter phonons and hold heat in a real crystal, are left out.", "A separate calculation of its harmonic spectrum, by frozen waves, found no imaginary mode at its own wavevectors.", "The remaining notes are on the crystal's structure and ground state.", "Only estimates put some other structures of this formula higher, so one may still be lower. They rest partly on a stored DFT result in VASP's r²SCAN, shifted by a fit to the scale of our DFT code's r²SCAN, and partly on a structure that a learned potential relaxed, and DFT didn't."]}, "run_times": {"this_property": ["Drawing of randomly displaced supercells: 1 s on 4 vCPUs (AMD EPYC).", "Our DFT code, r²SCAN single point, 14 runs: from 9 s (32 atoms, 18 k-points) to 16 s (32 atoms, 24 k-points) on 16 vCPUs (AMD EPYC), summing to 2.7 min.", "Our DFT code, r²SCAN single point, 98 runs: from 11 s (16 atoms, 3×3×3 k-mesh) to 32 s (28 atoms, 18 k-points) on 4 vCPUs (AMD EPYC), summing to 28 min.", "Our DFT code, r²SCAN DFPT permittivity and Born charges with their ground state (4 atoms, 108 k-points, 864-point k-mesh for the field's response in a reduced basis, 1,176-point k-mesh for the sum of the electric susceptibility): 2.5 min on 4 vCPUs (Intel Xeon Platinum 8488C).", "phono3py and FourPhonon, phonon Boltzmann transport with three-phonon scattering and randomly sampled four-phonon processes, after a fit of force constants to given forces (4 atoms, 3,249 three-phonon q-points): 2.7 min on 16 vCPUs (AMD EPYC).", "Together these used 3.5 vCPU-hours."]}}